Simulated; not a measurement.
{"material": "amorphous SiO₂/largely crystalline HfO₂ with an oxide layer of 75% Eu and 25% Ga", "family": "dipole layers between amorphous silica and largely crystalline hafnia", "design": {"dopant": "Ga", "codopant": "Eu", "share": 75}, "added_cations_1e14_per_cm2": {"Eu": 5.44, "Ga": 1.81}, "method": "Learned potentials made this structure. NEP89 quenched the two films, and PET-MAD relaxed them, and then, with every mass set to 25 u, melted the middle of the stack at 5000 K, held it at 3200 K for 4.5 ps, cooled it to 1400 K in 9 ps and then to 100 K, and relaxed it. r²SCAN in VASP at 420 eV (PAW, Γ point, dipole correction) then relaxed it for up to 12 steps, towards 0.12 eV/Å. Atoms tagged 0 stayed where the potentials put them, and those tagged 2 moved as one body. A threshold shift is the vacuum step of a blank, which is the same stack with a layer of HfO₂, less this stack's. The learned potential is poor for open 4f shells, so it melted Y in place of Eu, and only the DFT relaxation tells the two apart. There Eu is trivalent, with its 4f electrons held in the core, so their levels are left out of the gap. Our DFT code has no PAW file of Eu, Gd or Yb with 4f in the core, so VASP calculated these cells. The undoped ones are our DFT code's.", "check_against_measurements": "This method missed its check: for six elements, differences between mean shifts were 0.32 V off, where 0.25 was allowed and predicting no change gives 0.44. That supports a large change's direction, and not its size. The other quantities are unchecked. No measured shift was compared for Eu. No measured shift was compared for Ga.", "limits": "There is no silicon channel, gate metal or fixed charge, and the layer was put at the interface by hand. The potentials have no explicit long-range electrostatics. PET-MAD's energies favour large dipoles more than r²SCAN's do, so it probably exaggerates differences between layers. The slab's free faces can set its gap. The melt's height is fixed by an assumed volume for each oxide, which the added thickness mostly repeats.", "note": "This is one small glass. Its step scatters from glass to glass by 0.6 to 1.2 V, depending on the layer, so only the mean of many is a prediction. A state's shares are of its weight inside VASP's PAW spheres, and another division would give other shares.", "zero_of_the_shifts": "The blank only adds HfO₂ to HfO₂, which should shift nothing, yet its vacuum step lies 0.26 ± 0.05 V from that of the stack with no layer, for an unknown cause. So the zero of these shifts is unsure by about that much, and those from the blank were mostly more negative than the measured ones.", "threshold_shift_of_all_cells_V": {"mean": -0.338, "standard_error": 0.074, "cells": 128, "mean_from_the_stack_with_no_layer": -0.073}, "r2SCAN": {"vacuum_step_hafnia_less_silica_eV": -0.347, "slab_gap_eV": 4.141, "highest_filled_state_shares": {"O": 0.95, "Si": 0.0, "Hf": 0.05, "Eu": 0.0, "Ga": 0.0}, "lowest_empty_state_shares": {"O": 0.29, "Si": 0.09, "Hf": 0.04, "Eu": 0.57, "Ga": 0.01}, "threshold_shift_V": -1.202, "largest_force_left_eV_per_angstrom": 0.08, "dopants": {"Eu": {"effective_coordination_number": 4.74, "oxygen_bond_angstrom": 2.27, "share_of_its_oxygens_on_Si": 0.7, "share_of_its_oxygens_on_Hf": 0.35}, "Ga": {"effective_coordination_number": 5.14, "oxygen_bond_angstrom": 1.954, "share_of_its_oxygens_on_Si": 0.09, "share_of_its_oxygens_on_Hf": 0.91}}, "Si_O_Si_bridges": 41, "oxygens_on_one_Si": 14, "O_O_bonds": 0}, "structure_from_the_learned_potentials": {"cell_angstrom": [10.5, 10.5, 29.0], "elements": "O O Si O O O O O O O Si O O O Si Si O O Si Si O O Si Si O O Si O Si Si O Si Si Si Si Si O Si Si O Si O Si O O O O O Si O O O O O O Si O O O O O O O Si O O Si O O O O O Hf O O Hf O O O O O Hf Hf Hf O Hf O O O O Hf O O O Hf O O Hf Hf O O O O O O O Hf O O O Hf Hf Hf O O O O O O O O Hf O O O Hf Hf Hf O Hf O Hf O O Hf O O O O Hf Hf Hf O O O Eu O Ga O Eu Eu Eu O O Ga Eu O O Eu O O O O O", "tags": "01011101001011010000100101111100011100000000010100001111011111011111100021121221221111222221221111221121121221112112212122112112122221121122122111111111111111111111", "positions_angstrom": [[8.918, 8.432, 8.292], [4.808, 0.872, 10.901], [9.775, 1.052, 7.058], [8.925, 1.595, 13.42], [0.535, 9.815, 9.922], [4.135, 9.039, 12.293], [4.837, 8.443, 7.89], [0.341, 7.02, 12.583], [6.283, 1.078, 8.506], [0.777, 1.049, 6.471], [7.401, 8.95, 11.582], [5.702, 6.305, 5.461], [7.296, 1.354, 11.123], [4.624, 6.411, 9.85], [7.134, 6.383, 6.334], [3.667, 10.209, 11.224], [3.78, 4.45, 5.206], [2.109, 9.531, 5.346], [1.842, 8.138, 6.187], [5.511, 2.351, 7.86], [3.554, 1.634, 14.322], [2.535, 3.349, 7.16], [4.111, 5.93, 5.857], [8.834, 4.603, 10.393], [6.579, 3.515, 7.637], [0.436, 4.988, 14.293], [0.571, 0.992, 9.845], [6.154, 5.243, 12.93], [10.118, 6.375, 13.925], [9.863, 8.684, 9.668], [4.159, 5.885, 7.481], [8.142, 3.76, 7.359], [2.794, 3.078, 8.729], [3.801, 2.298, 15.797], [3.401, 5.417, 10.432], [0.675, 6.446, 11.11], [8.94, 2.442, 6.758], [2.239, 0.499, 6.044], [9.228, 8.556, 6.701], [8.087, 7.658, 5.932], [5.133, 6.892, 8.324], [8.111, 5.044, 6.334], [3.501, 2.99, 5.895], [4.367, 2.756, 8.929], [4.866, 2.257, 6.386], [0.164, 1.785, 11.144], [2.849, 6.98, 5.538], [7.909, 5.912, 10.749], [3.508, 9.333, 8.219], [3.264, 0.193, 7.325], [6.653, 6.576, 7.876], [2.259, 8.384, 7.756], [8.86, 8.778, 10.951], [0.156, 7.285, 9.854], [4.167, 3.813, 15.221], [6.237, 0.62, 10.132], [0.204, 7.961, 6.244], [2.531, 4.474, 9.486], [8.406, 3.623, 11.57], [6.784, 7.569, 12.241], [6.492, 9.509, 10.333], [7.081, 2.354, 18.119], [8.663, 4.085, 8.87], [7.569, 1.109, 12.756], [3.415, 9.542, 9.781], [10.44, 4.968, 10.884], [7.435, 6.012, 12.324], [1.894, 1.822, 9.248], [2.321, 6.474, 11.072], [9.102, 10.183, 6.449], [2.8, 1.732, 5.113], [9.939, 0.973, 8.678], [10.364, 8.074, 23.46], [4.6, 9.332, 15.3], [1.777, 2.731, 19.708], [6.863, 2.826, 23.463], [4.938, 2.772, 19.456], [1.616, 4.12, 23.834], [3.364, 1.351, 22.073], [5.069, 7.992, 19.727], [10.362, 9.326, 21.877], [3.364, 2.825, 23.461], [10.266, 9.029, 16.318], [10.382, 3.799, 19.72], [1.51, 7.943, 20.076], [8.667, 1.207, 18.357], [8.614, 1.68, 23.887], [3.364, 6.602, 22.075], [6.865, 6.601, 22.074], [8.612, 9.369, 23.835], [8.614, 5.489, 22.362], [8.612, 10.488, 20.003], [10.364, 6.604, 22.071], [1.612, 1.678, 23.885], [3.506, 7.847, 16.204], [8.673, 10.331, 16.368], [7.019, 5.21, 18.328], [10.406, 9.115, 19.799], [3.364, 8.075, 23.462], [5.113, 1.679, 23.886], [1.569, 0.029, 20.194], [8.676, 2.677, 19.977], [10.363, 1.352, 22.074], [5.182, 10.488, 20.246], [3.456, 0.359, 18.406], [5.114, 6.929, 23.887], [1.526, 6.573, 18.531], [6.863, 9.324, 21.878], [10.363, 4.076, 21.88], [6.555, 10.375, 18.053], [6.894, 3.728, 19.656], [8.634, 6.495, 18.749], [6.865, 8.074, 23.462], [1.605, 5.246, 20.262], [8.678, 7.949, 20.153], [5.109, 4.12, 23.835], [8.61, 4.121, 23.837], [10.318, 2.378, 18.108], [6.864, 1.352, 22.075], [0.161, 10.321, 18.081], [8.616, 6.928, 23.887], [5.114, 0.239, 22.362], [8.652, 5.173, 20.282], [10.327, 5.284, 18.319], [3.363, 4.075, 21.877], [3.366, 4.082, 19.74], [6.825, 9.104, 19.694], [1.612, 0.239, 22.359], [5.079, 5.272, 20.101], [5.113, 5.489, 22.362], [5.113, 9.369, 23.835], [8.612, 0.24, 22.362], [6.863, 4.074, 21.879], [8.654, 5.875, 13.365], [3.384, 9.261, 19.75], [1.612, 9.37, 23.833], [5.028, 1.564, 16.559], [10.19, 7.833, 18.039], [3.364, 9.324, 21.878], [10.364, 2.825, 23.463], [1.624, 1.27, 18.352], [1.613, 5.49, 22.362], [1.612, 6.929, 23.887], [6.342, 1.64, 13.699], [9.843, 7.53, 15.02], [6.439, 0.029, 15.769], [2.444, 2.393, 16.697], [5.217, 1.174, 18.525], [2.824, 4.997, 18.046], [2.882, 10.139, 13.976], [2.268, 4.928, 15.744], [4.984, 3.289, 13.21], [2.903, 8.206, 18.109], [3.38, 6.656, 14.484], [5.568, 6.519, 18.57], [4.473, 6.89, 12.722], [1.672, 6.787, 16.488], [7.106, 7.724, 18.192], [10.141, 3.11, 12.64], [3.959, 4.693, 11.753], [4.781, 6.636, 16.946], [7.426, 9.95, 12.87], [2.446, 0.385, 11.976], [1.514, 9.535, 15.548]]}, "structure_after_r2SCAN": {"cell_angstrom": [10.5, 10.5, 29.0], "elements": "O O Si O O O O O O O Si O O O Si Si O O Si Si O O Si Si O O Si O Si Si O Si Si Si Si Si O Si Si O Si O Si O O O O O Si O O O O O O Si O O O O O O O Si O O Si O O O O O Hf O O Hf O O O O O Hf Hf Hf O Hf O O O O Hf O O O Hf O O Hf Hf O O O O O O O Hf O O O Hf Hf Hf O O O O O O O O Hf O O O Hf Hf Hf O Hf O Hf O O Hf O O O O Hf Hf Hf O O O Eu O Ga O Eu Eu Eu O O Ga Eu O O Eu O O O O O", "tags": "01011101001011010000100101111100011100000000010100001111011111011111100021121221221111222221221111221121121221112112212122112112122221121122122111111111111111111111", "positions_angstrom": [[8.918, 8.432, 8.292], [4.903, 0.972, 10.891], [9.775, 1.052, 7.058], [9.062, 1.567, 13.373], [0.581, 9.829, 9.886], [4.166, 9.192, 12.219], [4.837, 8.443, 7.89], [0.319, 7.127, 12.486], [6.283, 1.078, 8.506], [0.777, 1.049, 6.471], [7.457, 9.004, 11.54], [5.702, 6.305, 5.461], [7.426, 1.361, 11.06], [4.619, 6.427, 9.838], [7.134, 6.383, 6.334], [3.717, 10.346, 11.152], [3.78, 4.45, 5.206], [2.109, 9.531, 5.346], [1.842, 8.138, 6.187], [5.511, 2.351, 7.86], [3.564, 1.808, 14.148], [2.535, 3.349, 7.16], [4.111, 5.93, 5.857], [8.859, 4.624, 10.381], [6.579, 3.515, 7.637], [0.418, 5.13, 14.205], [0.595, 1.008, 9.839], [6.168, 5.321, 12.786], [10.103, 6.514, 13.85], [9.894, 8.711, 9.637], [4.159, 5.885, 7.481], [8.142, 3.76, 7.359], [2.794, 3.078, 8.729], [3.837, 2.483, 15.618], [3.371, 5.438, 10.383], [0.673, 6.494, 11.048], [8.94, 2.442, 6.758], [2.239, 0.499, 6.044], [9.228, 8.556, 6.701], [8.087, 7.658, 5.932], [5.133, 6.892, 8.324], [8.111, 5.044, 6.334], [3.501, 2.99, 5.895], [4.367, 2.756, 8.929], [4.866, 2.257, 6.386], [0.152, 1.855, 11.088], [2.849, 6.98, 5.538], [7.96, 5.961, 10.681], [3.508, 9.333, 8.219], [3.264, 0.193, 7.325], [6.653, 6.576, 7.876], [2.259, 8.384, 7.756], [8.919, 8.831, 10.927], [0.173, 7.304, 9.768], [4.253, 3.973, 15.045], [6.31, 0.653, 10.116], [0.204, 7.961, 6.244], [2.507, 4.494, 9.436], [8.423, 3.685, 11.593], [6.827, 7.636, 12.169], [6.535, 9.544, 10.299], [7.078, 2.604, 17.916], [8.663, 4.085, 8.87], [7.697, 1.138, 12.695], [3.477, 9.611, 9.753], [10.46, 5.007, 10.839], [7.463, 6.084, 12.245], [1.906, 1.819, 9.214], [2.314, 6.52, 11.009], [9.102, 10.183, 6.449], [2.8, 1.732, 5.113], [9.939, 0.973, 8.678], [10.392, 8.374, 23.177], [4.558, 9.464, 15.104], [1.814, 3.018, 19.428], [6.891, 3.126, 23.18], [4.948, 3.052, 19.214], [1.644, 4.419, 23.551], [3.391, 1.651, 21.79], [5.111, 8.281, 19.461], [10.39, 9.626, 21.594], [3.391, 3.125, 23.178], [10.22, 9.253, 16.152], [10.418, 4.071, 19.46], [1.539, 8.242, 19.834], [8.682, 1.495, 18.159], [8.642, 1.98, 23.604], [3.391, 6.902, 21.792], [6.892, 6.901, 21.791], [8.64, 9.669, 23.552], [8.642, 5.789, 22.079], [8.642, 10.766, 19.777], [10.392, 6.903, 21.788], [1.64, 1.978, 23.602], [3.526, 7.986, 16.018], [8.684, 10.531, 16.147], [7.075, 5.46, 18.065], [10.419, 9.383, 19.56], [3.392, 8.375, 23.179], [5.141, 1.979, 23.603], [1.582, 0.318, 19.933], [8.705, 2.96, 19.709], [10.391, 1.652, 21.791], [5.205, 10.767, 19.986], [3.456, 0.601, 18.167], [5.142, 7.229, 23.604], [1.546, 6.84, 18.323], [6.89, 9.624, 21.595], [10.39, 4.376, 21.597], [6.627, 10.632, 17.86], [6.918, 4.007, 19.401], [8.668, 6.753, 18.494], [6.893, 8.374, 23.178], [1.623, 5.524, 20.004], [8.694, 8.215, 19.892], [5.137, 4.42, 23.552], [8.638, 4.421, 23.554], [10.346, 2.637, 17.868], [6.892, 1.652, 21.792], [0.135, 10.583, 17.862], [8.644, 7.228, 23.604], [5.141, 0.538, 22.079], [8.683, 5.447, 20.014], [10.36, 5.532, 18.061], [3.391, 4.375, 21.594], [3.402, 4.342, 19.503], [6.87, 9.359, 19.452], [1.64, 0.539, 22.076], [5.119, 5.55, 19.841], [5.141, 5.789, 22.079], [5.141, 9.669, 23.552], [8.64, 0.54, 22.079], [6.891, 4.374, 21.596], [8.65, 5.978, 13.312], [3.411, 9.518, 19.495], [1.639, 9.67, 23.55], [5.051, 1.729, 16.36], [10.232, 8.074, 17.848], [3.392, 9.624, 21.594], [10.392, 3.125, 23.18], [1.622, 1.507, 18.139], [1.64, 5.789, 22.079], [1.64, 7.229, 23.604], [6.477, 1.691, 13.62], [9.823, 7.697, 14.901], [6.466, 0.132, 15.548], [2.463, 2.614, 16.486], [5.248, 1.421, 18.32], [2.868, 5.275, 17.84], [2.813, 10.3, 13.851], [2.284, 5.072, 15.598], [5.075, 3.331, 13.044], [2.974, 8.396, 17.9], [3.328, 6.798, 14.323], [5.622, 6.78, 18.327], [4.49, 7.001, 12.592], [1.676, 7.018, 16.295], [7.153, 7.989, 17.929], [10.238, 3.193, 12.679], [3.909, 4.697, 11.684], [4.867, 6.826, 16.679], [7.492, 9.988, 12.833], [2.443, 0.544, 11.779], [1.438, 9.788, 15.436]]}, "run_times": ["melt and quench of 2 cells with the learned potential PET-MAD, 64 runs (164 atoms): 2,820 to 4,438 s each on 4 vCPUs (AMD EPYC, Intel Xeon).", "r²SCAN relaxation in VASP, 128 runs (164 atoms): 998 to 4,667 s each on 16 vCPUs (AMD EPYC, Intel Xeon).", "HSE06 single point in VASP, 4 runs (164 atoms): 1,735 to 1,908 s each on 16 vCPUs (AMD EPYC, Intel Xeon)."]}